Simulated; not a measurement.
{"formula": "NaMnSn2Cl8", "space_group": "P2/m", "property": "electric field gradients and quadrupole couplings", "method": {"name": "r²SCAN+U+rVV10 (U = 1.7 eV on Mn)", "program": "dft", "known_error": "In our tests on 74 crystals, none a known magnet or with a U, 83 quadrupole couplings lay typically 10% from the measured ones, but small ones can be far off, and in four salts with nearly degenerate d orbitals Fe's Mössbauer splittings were mostly 1.6 to 3 times too large."}, "notes": ["The gradients are for atoms at rest. Vzz is the tensor's principal value of largest size. A coupling is the size of eQVzz/h, for the isotope's tabulated quadrupole moment Q (Stone, IAEA, INDC(NDS)-0833, 2021). A site's number counts its element's sites in the structure's order.", "Spin–orbit coupling is left out, which can move the gradients at and beside Sn. In our tests it moved some heavy elements' by next to nothing, and Bi's in Bi₂Se₃ by over half.", "The gradients are those of the magnetic state, whose order, uneven filling of the orbitals or slight distortion can give a site a gradient or an asymmetry that the structure's symmetry forbids. Where it makes a site's atoms differ, the largest is given. An NQR line leaves out the hyperfine field of that order, which would split it.", "The remaining notes are on the crystal's structure and ground state.", "r²SCAN+U+rVV10 can choose the wrong magnetic order, or give one to a crystal that really has none."], "caution": "Some of these results are doubtful; see the notes after them.", "values": {"sites": {"Na": {"Vzz_1e21_V_per_m2": -0.37, "asymmetry": 0.4, "isotope": "23Na", "quadrupole_coupling_size_MHz": 0.932, "highest_NQR_line_MHz": 0.478}, "Mn": {"Vzz_1e21_V_per_m2": 1.06, "asymmetry": 0.58, "isotope": "55Mn", "quadrupole_coupling_size_MHz": 8.45, "highest_NQR_line_MHz": 2.39}, "Sn": {"Vzz_1e21_V_per_m2": 3.42, "asymmetry": 0.81}, "Cl1": {"Vzz_1e21_V_per_m2": -10.2, "asymmetry": 0.84, "Vzz_axis": "at 88° to its shortest bond (to Sn)", "isotope": "35Cl", "quadrupole_coupling_size_MHz": 20.1, "highest_NQR_line_MHz": 11.1}, "Cl2": {"Vzz_1e21_V_per_m2": -11.7, "asymmetry": 0.61, "Vzz_axis": "at 80° to its shortest bond (to Mn)", "isotope": "35Cl", "quadrupole_coupling_size_MHz": 23.1, "highest_NQR_line_MHz": 12.2}, "Cl3": {"Vzz_1e21_V_per_m2": 12.5, "asymmetry": 0.51, "Vzz_axis": "at 30° to its shortest bond (to Mn)", "isotope": "35Cl", "quadrupole_coupling_size_MHz": 24.7, "highest_NQR_line_MHz": 12.9}}}, "structure": {"cell": {"a": 6.081, "b": 8.11, "c": 6.346, "beta": 91.65}, "sites": [["Na", "1a", 0, 0, 0], ["Mn", "1b", 0, 0.5, 0], ["Sn", "2l", 0.5, 0.254, 0.5], ["Cl", "2m", 0.2701, 0, 0.6564], ["Cl", "2n", 0.2409, 0.5, 0.6813], ["Cl", "4o", 0.2285, 0.2709, 0.1572]], "relaxed_in": "r²SCAN+U+rVV10 (U = 1.7 eV on Mn)", "starting_structure": "a calculated one from the Alexandria database"}, "ground_state": {"method": "r²SCAN+U+rVV10", "program": "dft", "energy_above_hull_meV_per_atom": 104, "magnetic_order": "antiferromagnetic", "kind_of_order_is_decided_in_this_method": false}, "notes_on_the_results": {"notes": ["By Löwdin's projections, Cl1's p orbital along the axis of Vzz holds 1.95 electrons, and the two across it 1.75 each on average; Cl2's p orbital along the axis of Vzz holds 1.95 electrons, and the two across it 1.76 each on average; Cl3's p orbital along the axis of Vzz holds 1.71 electrons, and the two across it 1.93 each on average. These counts move charge from anions to cations, so they compare only between sites with like neighbours, and to about 0.03 electron. In our tests such counts followed large changes of a gradient, but not always those of about 10%.", "At Na, Mn and Sn, a coarser mesh of k-points may change the gradient by up to a quarter, or by 0.04 × 10²¹ V/m² where it is small.", "Where the asymmetry is near 1, Vzz's sign and axis say little.", "The remaining notes are on the crystal's structure and ground state.", "The crystal's relaxation began in space group P-1 with 12 atoms in the primitive cell, and ended within 0.03 Å of the higher symmetry of space group P2/m.", "The magnetic order is undecided, since the lowest states are too close to rank with confidence.", "The electrons with a U may settle in several states, and this is the lowest that a search found in this cell.", "The ground state's Fermi level lies about 0.4 eV below a gap of about 2.6 eV, with 2 holes between them for every 24 atoms.", "The crystal comes out as a metal with its U, which suits insulators: a U favours moments, and an order of charges or orbitals that would open a gap can be missed."]}, "run_times": {"this_property": ["r²SCAN+U+rVV10 single point with electric field gradients, 2 runs (24 atoms, spin-polarised): 3.8 min (144 k-points) and 23 min (320 k-points) on 16 vCPUs.", "r²SCAN+U+rVV10 single point (24 atoms, 144 k-points, spin-polarised): 5.9 min on 16 vCPUs (Intel Xeon).", "Together these used 8.7 vCPU-hours."]}}